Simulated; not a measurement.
{"series": "XPS shifts: oxygen vacancies in amorphous In–Ga–Zn oxides with In:Ga = 2:1", "what_changes": "Zn's share of the cations, and the rate of cooling where the members' names differ in it", "about": "These values are gathered from the members' own records, and the series may have further members that aren't given here. A pair of members is compared in the methods that have both. The methods disagree on it if two put it in opposite orders, each by more than any stated margin, and it's otherwise too close to tell if one is within that margin. Signs are counted likewise. A percentage is null where the mean size is within the margin. Agreement between methods doesn't show that they're right.", "quantities": [{"quantity": "the mean over a film of the Ga 2p shift of a metal with a share of the trapped electrons at charge 0, with the hole, in eV", "methods_and_checks": ["Plane-wave PAW DFT in VASP 6.6.1, with the potentials In_d, Ga_d_GW, Zn, O and H, at 450 eV, in a periodic amorphous cell of about 72 metal atoms, made self-consistent at the one k-point (¼, ¼, ¼). Each run begins with a rough one in PBEsol, which in a charged cell gives a BRMIX warning, as it starts from neutral atoms. Every run is a single point at a structure that r²SCAN relaxed in our DFT code, in a cell that a learned potential had quenched. A defect's structure is a minimum from a search about one site. It needn't be the lowest there, nor its charge the stable one. The cell has one defect for about 100 O, and a uniform background cancels any charge. Its O are matched to the perfect film's by the least movement, which also names any vacant site, and a distance from the defect is from the nearest of that site and its H. r²SCAN and LAK are meta-GGAs, and HSE06 is a screened hybrid. A shift is a core electron's binding energy, as XPS sees it, less its element's mean in the perfect cell. An initial-state shift has no hole, and is that of the depth of r²SCAN's 1s level, for the metals too. A shift with the hole comes from the cost in total energy of taking an electron from one atom's O 1s, In 3d, Ga 2p or Zn 2p shell and out of the cell, while the valence electrons relax, without spin, and the atoms and the other core electrons are held. That cost less the 1s level's depth is set against its mean over eight O, or two atoms of that metal, drawn at random from the perfect cell, and the difference is added to the initial-state shift. A defect's cell is aligned with the perfect one on the levels of the half of the atoms that lie furthest from the defect. The atoms described are any hydroxyl's O, the nearest metal to any H on metal and, where electrons are trapped, the nearby metal or pair of metals whose spheres gain most s electrons in r²SCAN. Beside an H, those must also match the metals that hold the electrons in our DFT code. If that leaves no O or no metal, the most changed one is added, which is that within 4 Å whose 1s level the defect moves most, up or down. In, Ga and Zn count as bonded to O within 2.65, 2.35 and 2.5 Å, and to H within 2.45, 2.2 and 2.25, and H to O within 1.3. An initial-state shift can have the wrong sign beside a defect: in our first 450 or so defects, r²SCAN's hole added 0.4 to 1.0 eV at a hydroxyl, and took 0.3 to 1.0 eV from a metal with trapped electrons, 0.2 ± 0.1 from a hydride's metal and 0.1 ± 0.2 from an O beside a vacancy. Beside a charged defect that was alone, with no free carriers, the shifts would be roughly 0.2 eV higher for each positive charge and lower for each negative one, which can be 100% of them, and that isn't added. The few drawn atoms leave the zero of the shifts with a hole unsure by about 0.04 eV, or 8% of a shift of 0.5 eV. In five defects' cells, a cutoff of 600 eV or four k-points moved r²SCAN's shifts by at most 0.01 eV, or 2% of their mean size. Between gases, such shifts were within about 5% of those of PySCF with all electrons, though each metal had only two or three gases. No larger cell was tried, and no second code has repeated a film. Against hydroxyls' measured O 1s shifts in eight crystalline hydroxides and oxyhydroxides, r²SCAN's were 14% (0.16 eV) off on average, mostly too small, which passes our bar of 25%. LAK's and HSE06's were 12% off. In amorphous InGaZnO₄, ZnGa₂O₄ and ZnAl₂O₄, seven separations of O 1s from a metal's line, less the same in that metal's own oxide, were 92% (0.23 eV) off in r²SCAN, which misses that bar, though the sources themselves scatter by 0.1 to 0.3 eV. The shifts of metal–metal bonds in GaSe and InSe had the right sign and were 33% too small, but are too few for a test. No shift at a vacancy or a hydride was checked. Sites with no such form, which can be most of them, give no value. Two sites that lead to one form count once, and a quantity is over those that have it in all its methods. The methods share their atoms, so they can agree on a difference that is only the sample's scatter."], "members": [{"member": "In:Ga:Zn = 2:1:0, cooled at 10 K/ps", "note": "Over 16 values, with a standard error of about 0.07. In 5, the form leaves a lasting rearrangement of the film. In 3, the form is shallow in r²SCAN, and may ionise in a larger cell. In 2, the form relaxes to another structure in HSE06.", "LAK": -0.45, "HSE06": -0.44}, {"member": "In:Ga:Zn = 2:1:1, cooled at 10 K/ps", "note": "Over 21 values, with a standard error of about 0.05. In 1, the form is shallow in r²SCAN, and may ionise in a larger cell.", "r²SCAN": -0.28, "LAK": -0.3, "HSE06": -0.3}, {"member": "In:Ga:Zn = 4:2:3, cooled at 10 K/ps", "note": "Over 11 values, with a standard error of about 0.07. In 2, the form is shallow in r²SCAN, and may ionise in a larger cell.", "r²SCAN": -0.35, "LAK": -0.37, "HSE06": -0.39}, {"member": "In:Ga:Zn = 2:1:2, cooled at 10 K/ps", "note": "Over 15 values, with a standard error of about 0.07. In 1, the form is shallow in r²SCAN, and may ionise in a larger cell. In 1, the form leaves a lasting rearrangement of the film.", "r²SCAN": -0.33, "LAK": -0.35, "HSE06": -0.36}, {"member": "In:Ga:Zn = 2:1:3, cooled at 10 K/ps", "note": "Over 7 values, with a standard error of about 0.13. In 2, the form is shallow in r²SCAN, and may ionise in a larger cell.", "r²SCAN": -0.6, "LAK": -0.65, "HSE06": -0.67}]}, {"quantity": "the mean over a film of the Ga 2p shift of the most changed metal within 4 Å at charge +2, with the hole, in eV", "methods_and_checks": ["Plane-wave PAW DFT in VASP 6.6.1, with the potentials In_d, Ga_d_GW, Zn, O and H, at 450 eV, in a periodic amorphous cell of about 72 metal atoms, made self-consistent at the one k-point (¼, ¼, ¼). Each run begins with a rough one in PBEsol, which in a charged cell gives a BRMIX warning, as it starts from neutral atoms. Every run is a single point at a structure that r²SCAN relaxed in our DFT code, in a cell that a learned potential had quenched. A defect's structure is a minimum from a search about one site. It needn't be the lowest there, nor its charge the stable one. The cell has one defect for about 100 O, and a uniform background cancels any charge. Its O are matched to the perfect film's by the least movement, which also names any vacant site, and a distance from the defect is from the nearest of that site and its H. r²SCAN and LAK are meta-GGAs, and HSE06 is a screened hybrid. A shift is a core electron's binding energy, as XPS sees it, less its element's mean in the perfect cell. An initial-state shift has no hole, and is that of the depth of r²SCAN's 1s level, for the metals too. A shift with the hole comes from the cost in total energy of taking an electron from one atom's O 1s, In 3d, Ga 2p or Zn 2p shell and out of the cell, while the valence electrons relax, without spin, and the atoms and the other core electrons are held. That cost less the 1s level's depth is set against its mean over eight O, or two atoms of that metal, drawn at random from the perfect cell, and the difference is added to the initial-state shift. A defect's cell is aligned with the perfect one on the levels of the half of the atoms that lie furthest from the defect. The atoms described are any hydroxyl's O, the nearest metal to any H on metal and, where electrons are trapped, the nearby metal or pair of metals whose spheres gain most s electrons in r²SCAN. Beside an H, those must also match the metals that hold the electrons in our DFT code. If that leaves no O or no metal, the most changed one is added, which is that within 4 Å whose 1s level the defect moves most, up or down. In, Ga and Zn count as bonded to O within 2.65, 2.35 and 2.5 Å, and to H within 2.45, 2.2 and 2.25, and H to O within 1.3. An initial-state shift can have the wrong sign beside a defect: in our first 450 or so defects, r²SCAN's hole added 0.4 to 1.0 eV at a hydroxyl, and took 0.3 to 1.0 eV from a metal with trapped electrons, 0.2 ± 0.1 from a hydride's metal and 0.1 ± 0.2 from an O beside a vacancy. Beside a charged defect that was alone, with no free carriers, the shifts would be roughly 0.2 eV higher for each positive charge and lower for each negative one, which can be 100% of them, and that isn't added. The few drawn atoms leave the zero of the shifts with a hole unsure by about 0.04 eV, or 8% of a shift of 0.5 eV. In five defects' cells, a cutoff of 600 eV or four k-points moved r²SCAN's shifts by at most 0.01 eV, or 2% of their mean size. Between gases, such shifts were within about 5% of those of PySCF with all electrons, though each metal had only two or three gases. No larger cell was tried, and no second code has repeated a film. Against hydroxyls' measured O 1s shifts in eight crystalline hydroxides and oxyhydroxides, r²SCAN's were 14% (0.16 eV) off on average, mostly too small, which passes our bar of 25%. LAK's and HSE06's were 12% off. In amorphous InGaZnO₄, ZnGa₂O₄ and ZnAl₂O₄, seven separations of O 1s from a metal's line, less the same in that metal's own oxide, were 92% (0.23 eV) off in r²SCAN, which misses that bar, though the sources themselves scatter by 0.1 to 0.3 eV. The shifts of metal–metal bonds in GaSe and InSe had the right sign and were 33% too small, but are too few for a test. No shift at a vacancy or a hydride was checked. Sites with no such form, which can be most of them, give no value. Two sites that lead to one form count once, and a quantity is over those that have it in all its methods. The methods share their atoms, so they can agree on a difference that is only the sample's scatter."], "members": [{"member": "In:Ga:Zn = 2:1:0, cooled at 10 K/ps", "note": "Over 14 values, with a standard error of about 0.07. In 6, the form leaves a lasting rearrangement of the film. In 2, the form relaxes to another structure in HSE06. In 5, the form lies over another that a wider search found at its site.", "r²SCAN": 0.25, "LAK": 0.25, "HSE06": 0.27}, {"member": "In:Ga:Zn = 2:1:1, cooled at 10 K/ps", "note": "Over 5 values, with a standard error of about 0.20. In 3, the form leaves a lasting rearrangement of the film. In 2, the form lies over another that a wider search found at its site.", "r²SCAN": 0.39, "LAK": 0.39, "HSE06": 0.42}, {"member": "In:Ga:Zn = 2:1:2, cooled at 10 K/ps", "note": "Over 4 values, with a standard error of about 0.10. In 3, the form lies over another that a wider search found at its site. In 1, the form leaves a lasting rearrangement of the film.", "r²SCAN": 0.46, "LAK": 0.48, "HSE06": 0.5}], "agreement": {"margin": 0.29, "all methods": {"on_each_member's_sign": {"agree": 2, "disagree": 0, "too_close_to_tell": 1}, "on_each_pair's_order": {"agree": 0, "disagree": 0, "too_close_to_tell": 3}}, "LAK against r²SCAN": {"on_each_member's_sign": {"agree": 2, "disagree": 0, "too_close_to_tell": 1}, "on_each_pair's_order": {"agree": 0, "disagree": 0, "too_close_to_tell": 3}, "mean_difference": 0.00667, "mean_absolute_difference_as_percent_of_the_mean_size": 1.8, "mean_absolute_difference_in_changes_between_members_as_percent_of_their_mean_size": null}, "HSE06 against r²SCAN": {"on_each_member's_sign": {"agree": 2, "disagree": 0, "too_close_to_tell": 1}, "on_each_pair's_order": {"agree": 0, "disagree": 0, "too_close_to_tell": 3}, "mean_difference": 0.03, "mean_absolute_difference_as_percent_of_the_mean_size": 8.2, "mean_absolute_difference_in_changes_between_members_as_percent_of_their_mean_size": null}}}, {"quantity": "the mean over a film of the In 3d shift of a metal with a share of the trapped electrons at charge 0, with the hole, in eV", "methods_and_checks": ["Plane-wave PAW DFT in VASP 6.6.1, with the potentials In_d, Ga_d_GW, Zn, O and H, at 450 eV, in a periodic amorphous cell of about 72 metal atoms, made self-consistent at the one k-point (¼, ¼, ¼). Each run begins with a rough one in PBEsol, which in a charged cell gives a BRMIX warning, as it starts from neutral atoms. Every run is a single point at a structure that r²SCAN relaxed in our DFT code, in a cell that a learned potential had quenched. A defect's structure is a minimum from a search about one site. It needn't be the lowest there, nor its charge the stable one. The cell has one defect for about 100 O, and a uniform background cancels any charge. Its O are matched to the perfect film's by the least movement, which also names any vacant site, and a distance from the defect is from the nearest of that site and its H. r²SCAN and LAK are meta-GGAs, and HSE06 is a screened hybrid. A shift is a core electron's binding energy, as XPS sees it, less its element's mean in the perfect cell. An initial-state shift has no hole, and is that of the depth of r²SCAN's 1s level, for the metals too. A shift with the hole comes from the cost in total energy of taking an electron from one atom's O 1s, In 3d, Ga 2p or Zn 2p shell and out of the cell, while the valence electrons relax, without spin, and the atoms and the other core electrons are held. That cost less the 1s level's depth is set against its mean over eight O, or two atoms of that metal, drawn at random from the perfect cell, and the difference is added to the initial-state shift. A defect's cell is aligned with the perfect one on the levels of the half of the atoms that lie furthest from the defect. The atoms described are any hydroxyl's O, the nearest metal to any H on metal and, where electrons are trapped, the nearby metal or pair of metals whose spheres gain most s electrons in r²SCAN. Beside an H, those must also match the metals that hold the electrons in our DFT code. If that leaves no O or no metal, the most changed one is added, which is that within 4 Å whose 1s level the defect moves most, up or down. In, Ga and Zn count as bonded to O within 2.65, 2.35 and 2.5 Å, and to H within 2.45, 2.2 and 2.25, and H to O within 1.3. An initial-state shift can have the wrong sign beside a defect: in our first 450 or so defects, r²SCAN's hole added 0.4 to 1.0 eV at a hydroxyl, and took 0.3 to 1.0 eV from a metal with trapped electrons, 0.2 ± 0.1 from a hydride's metal and 0.1 ± 0.2 from an O beside a vacancy. Beside a charged defect that was alone, with no free carriers, the shifts would be roughly 0.2 eV higher for each positive charge and lower for each negative one, which can be 100% of them, and that isn't added. The few drawn atoms leave the zero of the shifts with a hole unsure by about 0.04 eV, or 8% of a shift of 0.5 eV. In five defects' cells, a cutoff of 600 eV or four k-points moved r²SCAN's shifts by at most 0.01 eV, or 2% of their mean size. Between gases, such shifts were within about 5% of those of PySCF with all electrons, though each metal had only two or three gases. No larger cell was tried, and no second code has repeated a film. Against hydroxyls' measured O 1s shifts in eight crystalline hydroxides and oxyhydroxides, r²SCAN's were 14% (0.16 eV) off on average, mostly too small, which passes our bar of 25%. LAK's and HSE06's were 12% off. In amorphous InGaZnO₄, ZnGa₂O₄ and ZnAl₂O₄, seven separations of O 1s from a metal's line, less the same in that metal's own oxide, were 92% (0.23 eV) off in r²SCAN, which misses that bar, though the sources themselves scatter by 0.1 to 0.3 eV. The shifts of metal–metal bonds in GaSe and InSe had the right sign and were 33% too small, but are too few for a test. No shift at a vacancy or a hydride was checked. Sites with no such form, which can be most of them, give no value. Two sites that lead to one form count once, and a quantity is over those that have it in all its methods. The methods share their atoms, so they can agree on a difference that is only the sample's scatter."], "members": [{"member": "In:Ga:Zn = 2:1:0, cooled at 10 K/ps", "note": "Over 40 values, with a standard error of about 0.04. In 5, the form leaves a lasting rearrangement of the film. In 12, the form is shallow in r²SCAN, and may ionise in a larger cell. In 2, the form relaxes to another structure in HSE06.", "r²SCAN": -0.33, "HSE06": -0.39}, {"member": "In:Ga:Zn = 2:1:1, cooled at 10 K/ps", "note": "Over 35 values, with a standard error of about 0.04. In 7, the form leaves a lasting rearrangement of the film. In 3, the form is shallow in r²SCAN, and may ionise in a larger cell. In 1, the form lies over another that a wider search found at its site.", "r²SCAN": -0.28, "LAK": -0.3, "HSE06": -0.33}, {"member": "In:Ga:Zn = 4:2:3, cooled at 10 K/ps", "note": "Over 24 values, with a standard error of about 0.05. In 6, the form is shallow in r²SCAN, and may ionise in a larger cell. In 1, the form leaves a lasting rearrangement of the film."}, {"member": "In:Ga:Zn = 2:1:2, cooled at 10 K/ps", "note": "Over 20 values, with a standard error of about 0.06. In 5, the form is shallow in r²SCAN, and may ionise in a larger cell.", "LAK": -0.35}, {"member": "In:Ga:Zn = 2:1:3, cooled at 10 K/ps", "note": "Over 24 values, with a standard error of about 0.05. In 5, the form leaves a lasting rearrangement of the film. In 7, the form is shallow in r²SCAN, and may ionise in a larger cell."}]}, {"quantity": "the mean over a film of the In 3d shift of the most changed metal within 4 Å at charge +2, with the hole, in eV", "methods_and_checks": ["Plane-wave PAW DFT in VASP 6.6.1, with the potentials In_d, Ga_d_GW, Zn, O and H, at 450 eV, in a periodic amorphous cell of about 72 metal atoms, made self-consistent at the one k-point (¼, ¼, ¼). Each run begins with a rough one in PBEsol, which in a charged cell gives a BRMIX warning, as it starts from neutral atoms. Every run is a single point at a structure that r²SCAN relaxed in our DFT code, in a cell that a learned potential had quenched. A defect's structure is a minimum from a search about one site. It needn't be the lowest there, nor its charge the stable one. The cell has one defect for about 100 O, and a uniform background cancels any charge. Its O are matched to the perfect film's by the least movement, which also names any vacant site, and a distance from the defect is from the nearest of that site and its H. r²SCAN and LAK are meta-GGAs, and HSE06 is a screened hybrid. A shift is a core electron's binding energy, as XPS sees it, less its element's mean in the perfect cell. An initial-state shift has no hole, and is that of the depth of r²SCAN's 1s level, for the metals too. A shift with the hole comes from the cost in total energy of taking an electron from one atom's O 1s, In 3d, Ga 2p or Zn 2p shell and out of the cell, while the valence electrons relax, without spin, and the atoms and the other core electrons are held. That cost less the 1s level's depth is set against its mean over eight O, or two atoms of that metal, drawn at random from the perfect cell, and the difference is added to the initial-state shift. A defect's cell is aligned with the perfect one on the levels of the half of the atoms that lie furthest from the defect. The atoms described are any hydroxyl's O, the nearest metal to any H on metal and, where electrons are trapped, the nearby metal or pair of metals whose spheres gain most s electrons in r²SCAN. Beside an H, those must also match the metals that hold the electrons in our DFT code. If that leaves no O or no metal, the most changed one is added, which is that within 4 Å whose 1s level the defect moves most, up or down. In, Ga and Zn count as bonded to O within 2.65, 2.35 and 2.5 Å, and to H within 2.45, 2.2 and 2.25, and H to O within 1.3. An initial-state shift can have the wrong sign beside a defect: in our first 450 or so defects, r²SCAN's hole added 0.4 to 1.0 eV at a hydroxyl, and took 0.3 to 1.0 eV from a metal with trapped electrons, 0.2 ± 0.1 from a hydride's metal and 0.1 ± 0.2 from an O beside a vacancy. Beside a charged defect that was alone, with no free carriers, the shifts would be roughly 0.2 eV higher for each positive charge and lower for each negative one, which can be 100% of them, and that isn't added. The few drawn atoms leave the zero of the shifts with a hole unsure by about 0.04 eV, or 8% of a shift of 0.5 eV. In five defects' cells, a cutoff of 600 eV or four k-points moved r²SCAN's shifts by at most 0.01 eV, or 2% of their mean size. Between gases, such shifts were within about 5% of those of PySCF with all electrons, though each metal had only two or three gases. No larger cell was tried, and no second code has repeated a film. Against hydroxyls' measured O 1s shifts in eight crystalline hydroxides and oxyhydroxides, r²SCAN's were 14% (0.16 eV) off on average, mostly too small, which passes our bar of 25%. LAK's and HSE06's were 12% off. In amorphous InGaZnO₄, ZnGa₂O₄ and ZnAl₂O₄, seven separations of O 1s from a metal's line, less the same in that metal's own oxide, were 92% (0.23 eV) off in r²SCAN, which misses that bar, though the sources themselves scatter by 0.1 to 0.3 eV. The shifts of metal–metal bonds in GaSe and InSe had the right sign and were 33% too small, but are too few for a test. No shift at a vacancy or a hydride was checked. Sites with no such form, which can be most of them, give no value. Two sites that lead to one form count once, and a quantity is over those that have it in all its methods. The methods share their atoms, so they can agree on a difference that is only the sample's scatter."], "members": [{"member": "In:Ga:Zn = 2:1:0, cooled at 10 K/ps", "note": "Over 21 values, with a standard error of about 0.08. In 6, the form leaves a lasting rearrangement of the film. In 4, the form lies over another that a wider search found at its site.", "r²SCAN": 0.26, "LAK": 0.27, "HSE06": 0.3}, {"member": "In:Ga:Zn = 2:1:1, cooled at 10 K/ps", "note": "Over 17 values, with a standard error of about 0.09. In 6, the form leaves a lasting rearrangement of the film. In 1, the form lies over another that a wider search found at its site.", "r²SCAN": 0.4, "HSE06": 0.45}, {"member": "In:Ga:Zn = 4:2:3, cooled at 10 K/ps", "note": "Over 11 values, with a standard error of about 0.07. In 3, the form leaves a lasting rearrangement of the film. In 1, the form lies over another that a wider search found at its site.", "HSE06": 0.55}, {"member": "In:Ga:Zn = 2:1:2, cooled at 10 K/ps", "note": "Over 15 values, with a standard error of about 0.07. In 6, the form leaves a lasting rearrangement of the film. In 3, the form lies over another that a wider search found at its site.", "r²SCAN": 0.55, "LAK": 0.56, "HSE06": 0.6}, {"member": "In:Ga:Zn = 2:1:3, cooled at 10 K/ps", "note": "Over 13 values, with a standard error of about 0.10. In 1, the form lies over another that a wider search found at its site. In 2, the form leaves a lasting rearrangement of the film.", "r²SCAN": 0.35}]}, {"quantity": "the mean over a film of the O 1s shift of the most changed O within 4 Å at charge +2, with the hole, in eV", "methods_and_checks": ["Plane-wave PAW DFT in VASP 6.6.1, with the potentials In_d, Ga_d_GW, Zn, O and H, at 450 eV, in a periodic amorphous cell of about 72 metal atoms, made self-consistent at the one k-point (¼, ¼, ¼). Each run begins with a rough one in PBEsol, which in a charged cell gives a BRMIX warning, as it starts from neutral atoms. Every run is a single point at a structure that r²SCAN relaxed in our DFT code, in a cell that a learned potential had quenched. A defect's structure is a minimum from a search about one site. It needn't be the lowest there, nor its charge the stable one. The cell has one defect for about 100 O, and a uniform background cancels any charge. Its O are matched to the perfect film's by the least movement, which also names any vacant site, and a distance from the defect is from the nearest of that site and its H. r²SCAN and LAK are meta-GGAs, and HSE06 is a screened hybrid. A shift is a core electron's binding energy, as XPS sees it, less its element's mean in the perfect cell. An initial-state shift has no hole, and is that of the depth of r²SCAN's 1s level, for the metals too. A shift with the hole comes from the cost in total energy of taking an electron from one atom's O 1s, In 3d, Ga 2p or Zn 2p shell and out of the cell, while the valence electrons relax, without spin, and the atoms and the other core electrons are held. That cost less the 1s level's depth is set against its mean over eight O, or two atoms of that metal, drawn at random from the perfect cell, and the difference is added to the initial-state shift. A defect's cell is aligned with the perfect one on the levels of the half of the atoms that lie furthest from the defect. The atoms described are any hydroxyl's O, the nearest metal to any H on metal and, where electrons are trapped, the nearby metal or pair of metals whose spheres gain most s electrons in r²SCAN. Beside an H, those must also match the metals that hold the electrons in our DFT code. If that leaves no O or no metal, the most changed one is added, which is that within 4 Å whose 1s level the defect moves most, up or down. In, Ga and Zn count as bonded to O within 2.65, 2.35 and 2.5 Å, and to H within 2.45, 2.2 and 2.25, and H to O within 1.3. An initial-state shift can have the wrong sign beside a defect: in our first 450 or so defects, r²SCAN's hole added 0.4 to 1.0 eV at a hydroxyl, and took 0.3 to 1.0 eV from a metal with trapped electrons, 0.2 ± 0.1 from a hydride's metal and 0.1 ± 0.2 from an O beside a vacancy. Beside a charged defect that was alone, with no free carriers, the shifts would be roughly 0.2 eV higher for each positive charge and lower for each negative one, which can be 100% of them, and that isn't added. The few drawn atoms leave the zero of the shifts with a hole unsure by about 0.04 eV, or 8% of a shift of 0.5 eV. In five defects' cells, a cutoff of 600 eV or four k-points moved r²SCAN's shifts by at most 0.01 eV, or 2% of their mean size. Between gases, such shifts were within about 5% of those of PySCF with all electrons, though each metal had only two or three gases. No larger cell was tried, and no second code has repeated a film. Against hydroxyls' measured O 1s shifts in eight crystalline hydroxides and oxyhydroxides, r²SCAN's were 14% (0.16 eV) off on average, mostly too small, which passes our bar of 25%. LAK's and HSE06's were 12% off. In amorphous InGaZnO₄, ZnGa₂O₄ and ZnAl₂O₄, seven separations of O 1s from a metal's line, less the same in that metal's own oxide, were 92% (0.23 eV) off in r²SCAN, which misses that bar, though the sources themselves scatter by 0.1 to 0.3 eV. The shifts of metal–metal bonds in GaSe and InSe had the right sign and were 33% too small, but are too few for a test. No shift at a vacancy or a hydride was checked. Sites with no such form, which can be most of them, give no value. Two sites that lead to one form count once, and a quantity is over those that have it in all its methods. The methods share their atoms, so they can agree on a difference that is only the sample's scatter."], "members": [{"member": "In:Ga:Zn = 2:1:0, cooled at 10 K/ps", "note": "Over 35 values, with a standard error of about 0.07. In 12, the form leaves a lasting rearrangement of the film. In 2, the form relaxes to another structure in HSE06. In 9, the form lies over another that a wider search found at its site.", "r²SCAN": 0.28, "LAK": 0.3, "HSE06": 0.3}, {"member": "In:Ga:Zn = 2:1:1, cooled at 10 K/ps", "note": "Over 34 values, with a standard error of about 0.07. In 4, the form lies over another that a wider search found at its site. In 1, the form relaxes to another structure in HSE06. In 16, the form leaves a lasting rearrangement of the film.", "r²SCAN": 0.39, "LAK": 0.4}, {"member": "In:Ga:Zn = 4:2:3, cooled at 10 K/ps", "note": "Over 24 values, with a standard error of about 0.12. In 3, the form relaxes to another structure in HSE06. In 4, the form leaves a lasting rearrangement of the film. In 2, the form lies over another that a wider search found at its site.", "LAK": 0.45, "HSE06": 0.46}, {"member": "In:Ga:Zn = 2:1:2, cooled at 10 K/ps", "note": "Over 31 values, with a standard error of about 0.08. In 12, the form leaves a lasting rearrangement of the film. In 7, the form lies over another that a wider search found at its site.", "r²SCAN": 0.36, "HSE06": 0.39}, {"member": "In:Ga:Zn = 2:1:3, cooled at 10 K/ps", "note": "Over 30 values, with a standard error of about 0.08. In 10, the form leaves a lasting rearrangement of the film. In 6, the form lies over another that a wider search found at its site.", "LAK": 0.35, "HSE06": 0.36}]}, {"quantity": "the mean over a film of the O 1s shift of the most changed O within 4 Å at charge 0, with the hole, in eV", "methods_and_checks": ["Plane-wave PAW DFT in VASP 6.6.1, with the potentials In_d, Ga_d_GW, Zn, O and H, at 450 eV, in a periodic amorphous cell of about 72 metal atoms, made self-consistent at the one k-point (¼, ¼, ¼). Each run begins with a rough one in PBEsol, which in a charged cell gives a BRMIX warning, as it starts from neutral atoms. Every run is a single point at a structure that r²SCAN relaxed in our DFT code, in a cell that a learned potential had quenched. A defect's structure is a minimum from a search about one site. It needn't be the lowest there, nor its charge the stable one. The cell has one defect for about 100 O, and a uniform background cancels any charge. Its O are matched to the perfect film's by the least movement, which also names any vacant site, and a distance from the defect is from the nearest of that site and its H. r²SCAN and LAK are meta-GGAs, and HSE06 is a screened hybrid. A shift is a core electron's binding energy, as XPS sees it, less its element's mean in the perfect cell. An initial-state shift has no hole, and is that of the depth of r²SCAN's 1s level, for the metals too. A shift with the hole comes from the cost in total energy of taking an electron from one atom's O 1s, In 3d, Ga 2p or Zn 2p shell and out of the cell, while the valence electrons relax, without spin, and the atoms and the other core electrons are held. That cost less the 1s level's depth is set against its mean over eight O, or two atoms of that metal, drawn at random from the perfect cell, and the difference is added to the initial-state shift. A defect's cell is aligned with the perfect one on the levels of the half of the atoms that lie furthest from the defect. The atoms described are any hydroxyl's O, the nearest metal to any H on metal and, where electrons are trapped, the nearby metal or pair of metals whose spheres gain most s electrons in r²SCAN. Beside an H, those must also match the metals that hold the electrons in our DFT code. If that leaves no O or no metal, the most changed one is added, which is that within 4 Å whose 1s level the defect moves most, up or down. In, Ga and Zn count as bonded to O within 2.65, 2.35 and 2.5 Å, and to H within 2.45, 2.2 and 2.25, and H to O within 1.3. An initial-state shift can have the wrong sign beside a defect: in our first 450 or so defects, r²SCAN's hole added 0.4 to 1.0 eV at a hydroxyl, and took 0.3 to 1.0 eV from a metal with trapped electrons, 0.2 ± 0.1 from a hydride's metal and 0.1 ± 0.2 from an O beside a vacancy. Beside a charged defect that was alone, with no free carriers, the shifts would be roughly 0.2 eV higher for each positive charge and lower for each negative one, which can be 100% of them, and that isn't added. The few drawn atoms leave the zero of the shifts with a hole unsure by about 0.04 eV, or 8% of a shift of 0.5 eV. In five defects' cells, a cutoff of 600 eV or four k-points moved r²SCAN's shifts by at most 0.01 eV, or 2% of their mean size. Between gases, such shifts were within about 5% of those of PySCF with all electrons, though each metal had only two or three gases. No larger cell was tried, and no second code has repeated a film. Against hydroxyls' measured O 1s shifts in eight crystalline hydroxides and oxyhydroxides, r²SCAN's were 14% (0.16 eV) off on average, mostly too small, which passes our bar of 25%. LAK's and HSE06's were 12% off. In amorphous InGaZnO₄, ZnGa₂O₄ and ZnAl₂O₄, seven separations of O 1s from a metal's line, less the same in that metal's own oxide, were 92% (0.23 eV) off in r²SCAN, which misses that bar, though the sources themselves scatter by 0.1 to 0.3 eV. The shifts of metal–metal bonds in GaSe and InSe had the right sign and were 33% too small, but are too few for a test. No shift at a vacancy or a hydride was checked. Sites with no such form, which can be most of them, give no value. Two sites that lead to one form count once, and a quantity is over those that have it in all its methods. The methods share their atoms, so they can agree on a difference that is only the sample's scatter."], "members": [{"member": "In:Ga:Zn = 2:1:0, cooled at 10 K/ps", "note": "Over 29 values, with a standard error of about 0.08. In 5, the form leaves a lasting rearrangement of the film. In 8, the form is shallow in r²SCAN, and may ionise in a larger cell. In 2, the form relaxes to another structure in HSE06.", "r²SCAN": 0.04, "LAK": 0.02, "HSE06": 0.02}, {"member": "In:Ga:Zn = 2:1:1, cooled at 10 K/ps", "note": "Over 33 values, with a standard error of about 0.06. In 4, the form leaves a lasting rearrangement of the film. In 3, the form is shallow in r²SCAN, and may ionise in a larger cell. In 1, the form lies over another that a wider search found at its site.", "r²SCAN": -0.04, "LAK": -0.06, "HSE06": -0.06}, {"member": "In:Ga:Zn = 4:2:3, cooled at 10 K/ps", "note": "Over 23 values, with a standard error of about 0.07. In 5, the form is shallow in r²SCAN, and may ionise in a larger cell. In 1, the form leaves a lasting rearrangement of the film.", "r²SCAN": -0.21, "LAK": -0.23, "HSE06": -0.23}, {"member": "In:Ga:Zn = 2:1:2, cooled at 10 K/ps", "note": "Over 27 values, with a standard error of about 0.05. In 5, the form is shallow in r²SCAN, and may ionise in a larger cell. In 1, the form leaves a lasting rearrangement of the film.", "r²SCAN": 0.0, "LAK": -0.01, "HSE06": -0.01}, {"member": "In:Ga:Zn = 2:1:3, cooled at 10 K/ps", "note": "Over 27 values, with a standard error of about 0.09. In 5, the form leaves a lasting rearrangement of the film. In 7, the form is shallow in r²SCAN, and may ionise in a larger cell.", "r²SCAN": -0.14, "LAK": -0.16, "HSE06": -0.16}], "agreement": {"margin": 0.12, "all methods": {"on_each_member's_sign": {"agree": 2, "disagree": 0, "too_close_to_tell": 3}, "on_each_pair's_order": {"agree": 5, "disagree": 0, "too_close_to_tell": 5}}, "LAK against r²SCAN": {"on_each_member's_sign": {"agree": 2, "disagree": 0, "too_close_to_tell": 3}, "on_each_pair's_order": {"agree": 5, "disagree": 0, "too_close_to_tell": 5}, "mean_difference": -0.018, "mean_absolute_difference_as_percent_of_the_mean_size": null, "mean_absolute_difference_in_changes_between_members_as_percent_of_their_mean_size": 3.1}, "HSE06 against r²SCAN": {"on_each_member's_sign": {"agree": 2, "disagree": 0, "too_close_to_tell": 3}, "on_each_pair's_order": {"agree": 5, "disagree": 0, "too_close_to_tell": 5}, "mean_difference": -0.018, "mean_absolute_difference_as_percent_of_the_mean_size": null, "mean_absolute_difference_in_changes_between_members_as_percent_of_their_mean_size": 3.1}}}, {"quantity": "the mean over a film of the change from the perfect film in the mean initial-state shift of the O within 4 Å of the defect at charge +2, in eV", "methods_and_checks": ["Plane-wave PAW DFT in VASP 6.6.1, with the potentials In_d, Ga_d_GW, Zn, O and H, at 450 eV, in a periodic amorphous cell of about 72 metal atoms, made self-consistent at the one k-point (¼, ¼, ¼). Each run begins with a rough one in PBEsol, which in a charged cell gives a BRMIX warning, as it starts from neutral atoms. Every run is a single point at a structure that r²SCAN relaxed in our DFT code, in a cell that a learned potential had quenched. A defect's structure is a minimum from a search about one site. It needn't be the lowest there, nor its charge the stable one. The cell has one defect for about 100 O, and a uniform background cancels any charge. Its O are matched to the perfect film's by the least movement, which also names any vacant site, and a distance from the defect is from the nearest of that site and its H. r²SCAN and LAK are meta-GGAs, and HSE06 is a screened hybrid. A shift is a core electron's binding energy, as XPS sees it, less its element's mean in the perfect cell. An initial-state shift has no hole, and is that of the depth of r²SCAN's 1s level, for the metals too. A shift with the hole comes from the cost in total energy of taking an electron from one atom's O 1s, In 3d, Ga 2p or Zn 2p shell and out of the cell, while the valence electrons relax, without spin, and the atoms and the other core electrons are held. That cost less the 1s level's depth is set against its mean over eight O, or two atoms of that metal, drawn at random from the perfect cell, and the difference is added to the initial-state shift. A defect's cell is aligned with the perfect one on the levels of the half of the atoms that lie furthest from the defect. The atoms described are any hydroxyl's O, the nearest metal to any H on metal and, where electrons are trapped, the nearby metal or pair of metals whose spheres gain most s electrons in r²SCAN. Beside an H, those must also match the metals that hold the electrons in our DFT code. If that leaves no O or no metal, the most changed one is added, which is that within 4 Å whose 1s level the defect moves most, up or down. In, Ga and Zn count as bonded to O within 2.65, 2.35 and 2.5 Å, and to H within 2.45, 2.2 and 2.25, and H to O within 1.3. An initial-state shift can have the wrong sign beside a defect: in our first 450 or so defects, r²SCAN's hole added 0.4 to 1.0 eV at a hydroxyl, and took 0.3 to 1.0 eV from a metal with trapped electrons, 0.2 ± 0.1 from a hydride's metal and 0.1 ± 0.2 from an O beside a vacancy. Beside a charged defect that was alone, with no free carriers, the shifts would be roughly 0.2 eV higher for each positive charge and lower for each negative one, which can be 100% of them, and that isn't added. The few drawn atoms leave the zero of the shifts with a hole unsure by about 0.04 eV, or 8% of a shift of 0.5 eV. In five defects' cells, a cutoff of 600 eV or four k-points moved r²SCAN's shifts by at most 0.01 eV, or 2% of their mean size. Between gases, such shifts were within about 5% of those of PySCF with all electrons, though each metal had only two or three gases. No larger cell was tried, and no second code has repeated a film. Against hydroxyls' measured O 1s shifts in eight crystalline hydroxides and oxyhydroxides, r²SCAN's were 14% (0.16 eV) off on average, mostly too small, which passes our bar of 25%. LAK's and HSE06's were 12% off. In amorphous InGaZnO₄, ZnGa₂O₄ and ZnAl₂O₄, seven separations of O 1s from a metal's line, less the same in that metal's own oxide, were 92% (0.23 eV) off in r²SCAN, which misses that bar, though the sources themselves scatter by 0.1 to 0.3 eV. The shifts of metal–metal bonds in GaSe and InSe had the right sign and were 33% too small, but are too few for a test. No shift at a vacancy or a hydride was checked. Sites with no such form, which can be most of them, give no value. Two sites that lead to one form count once, and a quantity is over those that have it in all its methods. The methods share their atoms, so they can agree on a difference that is only the sample's scatter."], "members": [{"member": "In:Ga:Zn = 2:1:0, cooled at 10 K/ps", "note": "Over 35 values, with a standard error of about 0.02. In 12, the form leaves a lasting rearrangement of the film. In 2, the form relaxes to another structure in HSE06. In 9, the form lies over another that a wider search found at its site.", "r²SCAN": 0.18}, {"member": "In:Ga:Zn = 2:1:1, cooled at 10 K/ps", "note": "Over 34 values, with a standard error of about 0.02. In 4, the form lies over another that a wider search found at its site. In 1, the form relaxes to another structure in HSE06. In 16, the form leaves a lasting rearrangement of the film.", "r²SCAN": 0.17}, {"member": "In:Ga:Zn = 4:2:3, cooled at 10 K/ps", "note": "Over 24 values, with a standard error of about 0.02. In 3, the form relaxes to another structure in HSE06. In 4, the form leaves a lasting rearrangement of the film. In 2, the form lies over another that a wider search found at its site.", "r²SCAN": 0.18}, {"member": "In:Ga:Zn = 2:1:2, cooled at 10 K/ps", "note": "Over 31 values, with a standard error of about 0.03. In 12, the form leaves a lasting rearrangement of the film. In 7, the form lies over another that a wider search found at its site.", "r²SCAN": 0.18}, {"member": "In:Ga:Zn = 2:1:3, cooled at 10 K/ps", "note": "Over 30 values, with a standard error of about 0.02. In 10, the form leaves a lasting rearrangement of the film. In 6, the form lies over another that a wider search found at its site.", "r²SCAN": 0.18}]}, {"quantity": "the mean over a film of the change from the perfect film in the mean initial-state shift of the O within 4 Å of the defect at charge 0, in eV", "methods_and_checks": ["Plane-wave PAW DFT in VASP 6.6.1, with the potentials In_d, Ga_d_GW, Zn, O and H, at 450 eV, in a periodic amorphous cell of about 72 metal atoms, made self-consistent at the one k-point (¼, ¼, ¼). Each run begins with a rough one in PBEsol, which in a charged cell gives a BRMIX warning, as it starts from neutral atoms. Every run is a single point at a structure that r²SCAN relaxed in our DFT code, in a cell that a learned potential had quenched. A defect's structure is a minimum from a search about one site. It needn't be the lowest there, nor its charge the stable one. The cell has one defect for about 100 O, and a uniform background cancels any charge. Its O are matched to the perfect film's by the least movement, which also names any vacant site, and a distance from the defect is from the nearest of that site and its H. r²SCAN and LAK are meta-GGAs, and HSE06 is a screened hybrid. A shift is a core electron's binding energy, as XPS sees it, less its element's mean in the perfect cell. An initial-state shift has no hole, and is that of the depth of r²SCAN's 1s level, for the metals too. A shift with the hole comes from the cost in total energy of taking an electron from one atom's O 1s, In 3d, Ga 2p or Zn 2p shell and out of the cell, while the valence electrons relax, without spin, and the atoms and the other core electrons are held. That cost less the 1s level's depth is set against its mean over eight O, or two atoms of that metal, drawn at random from the perfect cell, and the difference is added to the initial-state shift. A defect's cell is aligned with the perfect one on the levels of the half of the atoms that lie furthest from the defect. The atoms described are any hydroxyl's O, the nearest metal to any H on metal and, where electrons are trapped, the nearby metal or pair of metals whose spheres gain most s electrons in r²SCAN. Beside an H, those must also match the metals that hold the electrons in our DFT code. If that leaves no O or no metal, the most changed one is added, which is that within 4 Å whose 1s level the defect moves most, up or down. In, Ga and Zn count as bonded to O within 2.65, 2.35 and 2.5 Å, and to H within 2.45, 2.2 and 2.25, and H to O within 1.3. An initial-state shift can have the wrong sign beside a defect: in our first 450 or so defects, r²SCAN's hole added 0.4 to 1.0 eV at a hydroxyl, and took 0.3 to 1.0 eV from a metal with trapped electrons, 0.2 ± 0.1 from a hydride's metal and 0.1 ± 0.2 from an O beside a vacancy. Beside a charged defect that was alone, with no free carriers, the shifts would be roughly 0.2 eV higher for each positive charge and lower for each negative one, which can be 100% of them, and that isn't added. The few drawn atoms leave the zero of the shifts with a hole unsure by about 0.04 eV, or 8% of a shift of 0.5 eV. In five defects' cells, a cutoff of 600 eV or four k-points moved r²SCAN's shifts by at most 0.01 eV, or 2% of their mean size. Between gases, such shifts were within about 5% of those of PySCF with all electrons, though each metal had only two or three gases. No larger cell was tried, and no second code has repeated a film. Against hydroxyls' measured O 1s shifts in eight crystalline hydroxides and oxyhydroxides, r²SCAN's were 14% (0.16 eV) off on average, mostly too small, which passes our bar of 25%. LAK's and HSE06's were 12% off. In amorphous InGaZnO₄, ZnGa₂O₄ and ZnAl₂O₄, seven separations of O 1s from a metal's line, less the same in that metal's own oxide, were 92% (0.23 eV) off in r²SCAN, which misses that bar, though the sources themselves scatter by 0.1 to 0.3 eV. The shifts of metal–metal bonds in GaSe and InSe had the right sign and were 33% too small, but are too few for a test. No shift at a vacancy or a hydride was checked. Sites with no such form, which can be most of them, give no value. Two sites that lead to one form count once, and a quantity is over those that have it in all its methods. The methods share their atoms, so they can agree on a difference that is only the sample's scatter."], "members": [{"member": "In:Ga:Zn = 2:1:0, cooled at 10 K/ps", "note": "Over 29 values, with a standard error of about 0.02. In 5, the form leaves a lasting rearrangement of the film. In 8, the form is shallow in r²SCAN, and may ionise in a larger cell. In 2, the form relaxes to another structure in HSE06.", "r²SCAN": 0.04}, {"member": "In:Ga:Zn = 2:1:1, cooled at 10 K/ps", "note": "Over 33 values, with a standard error of about 0.01. In 4, the form leaves a lasting rearrangement of the film. In 3, the form is shallow in r²SCAN, and may ionise in a larger cell. In 1, the form lies over another that a wider search found at its site.", "r²SCAN": 0.05}, {"member": "In:Ga:Zn = 4:2:3, cooled at 10 K/ps", "note": "Over 23 values, with a standard error of about 0.02. In 5, the form is shallow in r²SCAN, and may ionise in a larger cell. In 1, the form leaves a lasting rearrangement of the film.", "r²SCAN": 0.03}, {"member": "In:Ga:Zn = 2:1:2, cooled at 10 K/ps", "note": "Over 27 values, with a standard error of about 0.02. In 5, the form is shallow in r²SCAN, and may ionise in a larger cell. In 1, the form leaves a lasting rearrangement of the film.", "r²SCAN": 0.0}, {"member": "In:Ga:Zn = 2:1:3, cooled at 10 K/ps", "note": "Over 27 values, with a standard error of about 0.02. In 5, the form leaves a lasting rearrangement of the film. In 7, the form is shallow in r²SCAN, and may ionise in a larger cell.", "r²SCAN": 0.04}]}, {"quantity": "the mean over a film of the change from the perfect film in the number of the cell's O with an initial-state shift of over +0.8 eV at charge +2", "methods_and_checks": ["Plane-wave PAW DFT in VASP 6.6.1, with the potentials In_d, Ga_d_GW, Zn, O and H, at 450 eV, in a periodic amorphous cell of about 72 metal atoms, made self-consistent at the one k-point (¼, ¼, ¼). Each run begins with a rough one in PBEsol, which in a charged cell gives a BRMIX warning, as it starts from neutral atoms. Every run is a single point at a structure that r²SCAN relaxed in our DFT code, in a cell that a learned potential had quenched. A defect's structure is a minimum from a search about one site. It needn't be the lowest there, nor its charge the stable one. The cell has one defect for about 100 O, and a uniform background cancels any charge. Its O are matched to the perfect film's by the least movement, which also names any vacant site, and a distance from the defect is from the nearest of that site and its H. r²SCAN and LAK are meta-GGAs, and HSE06 is a screened hybrid. A shift is a core electron's binding energy, as XPS sees it, less its element's mean in the perfect cell. An initial-state shift has no hole, and is that of the depth of r²SCAN's 1s level, for the metals too. A shift with the hole comes from the cost in total energy of taking an electron from one atom's O 1s, In 3d, Ga 2p or Zn 2p shell and out of the cell, while the valence electrons relax, without spin, and the atoms and the other core electrons are held. That cost less the 1s level's depth is set against its mean over eight O, or two atoms of that metal, drawn at random from the perfect cell, and the difference is added to the initial-state shift. A defect's cell is aligned with the perfect one on the levels of the half of the atoms that lie furthest from the defect. The atoms described are any hydroxyl's O, the nearest metal to any H on metal and, where electrons are trapped, the nearby metal or pair of metals whose spheres gain most s electrons in r²SCAN. Beside an H, those must also match the metals that hold the electrons in our DFT code. If that leaves no O or no metal, the most changed one is added, which is that within 4 Å whose 1s level the defect moves most, up or down. In, Ga and Zn count as bonded to O within 2.65, 2.35 and 2.5 Å, and to H within 2.45, 2.2 and 2.25, and H to O within 1.3. An initial-state shift can have the wrong sign beside a defect: in our first 450 or so defects, r²SCAN's hole added 0.4 to 1.0 eV at a hydroxyl, and took 0.3 to 1.0 eV from a metal with trapped electrons, 0.2 ± 0.1 from a hydride's metal and 0.1 ± 0.2 from an O beside a vacancy. Beside a charged defect that was alone, with no free carriers, the shifts would be roughly 0.2 eV higher for each positive charge and lower for each negative one, which can be 100% of them, and that isn't added. The few drawn atoms leave the zero of the shifts with a hole unsure by about 0.04 eV, or 8% of a shift of 0.5 eV. In five defects' cells, a cutoff of 600 eV or four k-points moved r²SCAN's shifts by at most 0.01 eV, or 2% of their mean size. Between gases, such shifts were within about 5% of those of PySCF with all electrons, though each metal had only two or three gases. No larger cell was tried, and no second code has repeated a film. Against hydroxyls' measured O 1s shifts in eight crystalline hydroxides and oxyhydroxides, r²SCAN's were 14% (0.16 eV) off on average, mostly too small, which passes our bar of 25%. LAK's and HSE06's were 12% off. In amorphous InGaZnO₄, ZnGa₂O₄ and ZnAl₂O₄, seven separations of O 1s from a metal's line, less the same in that metal's own oxide, were 92% (0.23 eV) off in r²SCAN, which misses that bar, though the sources themselves scatter by 0.1 to 0.3 eV. The shifts of metal–metal bonds in GaSe and InSe had the right sign and were 33% too small, but are too few for a test. No shift at a vacancy or a hydride was checked. Sites with no such form, which can be most of them, give no value. Two sites that lead to one form count once, and a quantity is over those that have it in all its methods. The methods share their atoms, so they can agree on a difference that is only the sample's scatter."], "members": [{"member": "In:Ga:Zn = 2:1:0, cooled at 10 K/ps", "note": "Over 35 values, with a standard error of about 0.25. In 12, the form leaves a lasting rearrangement of the film. In 2, the form relaxes to another structure in HSE06. In 9, the form lies over another that a wider search found at its site.", "r²SCAN": 0.83}, {"member": "In:Ga:Zn = 2:1:1, cooled at 10 K/ps", "note": "Over 34 values, with a standard error of about 0.24. In 4, the form lies over another that a wider search found at its site. In 1, the form relaxes to another structure in HSE06. In 16, the form leaves a lasting rearrangement of the film.", "r²SCAN": 1.26}, {"member": "In:Ga:Zn = 4:2:3, cooled at 10 K/ps", "note": "Over 24 values, with a standard error of about 0.20. In 3, the form relaxes to another structure in HSE06. In 4, the form leaves a lasting rearrangement of the film. In 2, the form lies over another that a wider search found at its site.", "r²SCAN": 0.92}, {"member": "In:Ga:Zn = 2:1:2, cooled at 10 K/ps", "note": "Over 31 values, with a standard error of about 0.20. In 12, the form leaves a lasting rearrangement of the film. In 7, the form lies over another that a wider search found at its site.", "r²SCAN": 0.65}, {"member": "In:Ga:Zn = 2:1:3, cooled at 10 K/ps", "note": "Over 30 values, with a standard error of about 0.20. In 10, the form leaves a lasting rearrangement of the film. In 6, the form lies over another that a wider search found at its site.", "r²SCAN": 0.73}]}, {"quantity": "the mean over a film of the change from the perfect film in the number of the cell's O with an initial-state shift of over +0.8 eV at charge 0", "methods_and_checks": ["Plane-wave PAW DFT in VASP 6.6.1, with the potentials In_d, Ga_d_GW, Zn, O and H, at 450 eV, in a periodic amorphous cell of about 72 metal atoms, made self-consistent at the one k-point (¼, ¼, ¼). Each run begins with a rough one in PBEsol, which in a charged cell gives a BRMIX warning, as it starts from neutral atoms. Every run is a single point at a structure that r²SCAN relaxed in our DFT code, in a cell that a learned potential had quenched. A defect's structure is a minimum from a search about one site. It needn't be the lowest there, nor its charge the stable one. The cell has one defect for about 100 O, and a uniform background cancels any charge. Its O are matched to the perfect film's by the least movement, which also names any vacant site, and a distance from the defect is from the nearest of that site and its H. r²SCAN and LAK are meta-GGAs, and HSE06 is a screened hybrid. A shift is a core electron's binding energy, as XPS sees it, less its element's mean in the perfect cell. An initial-state shift has no hole, and is that of the depth of r²SCAN's 1s level, for the metals too. A shift with the hole comes from the cost in total energy of taking an electron from one atom's O 1s, In 3d, Ga 2p or Zn 2p shell and out of the cell, while the valence electrons relax, without spin, and the atoms and the other core electrons are held. That cost less the 1s level's depth is set against its mean over eight O, or two atoms of that metal, drawn at random from the perfect cell, and the difference is added to the initial-state shift. A defect's cell is aligned with the perfect one on the levels of the half of the atoms that lie furthest from the defect. The atoms described are any hydroxyl's O, the nearest metal to any H on metal and, where electrons are trapped, the nearby metal or pair of metals whose spheres gain most s electrons in r²SCAN. Beside an H, those must also match the metals that hold the electrons in our DFT code. If that leaves no O or no metal, the most changed one is added, which is that within 4 Å whose 1s level the defect moves most, up or down. In, Ga and Zn count as bonded to O within 2.65, 2.35 and 2.5 Å, and to H within 2.45, 2.2 and 2.25, and H to O within 1.3. An initial-state shift can have the wrong sign beside a defect: in our first 450 or so defects, r²SCAN's hole added 0.4 to 1.0 eV at a hydroxyl, and took 0.3 to 1.0 eV from a metal with trapped electrons, 0.2 ± 0.1 from a hydride's metal and 0.1 ± 0.2 from an O beside a vacancy. Beside a charged defect that was alone, with no free carriers, the shifts would be roughly 0.2 eV higher for each positive charge and lower for each negative one, which can be 100% of them, and that isn't added. The few drawn atoms leave the zero of the shifts with a hole unsure by about 0.04 eV, or 8% of a shift of 0.5 eV. In five defects' cells, a cutoff of 600 eV or four k-points moved r²SCAN's shifts by at most 0.01 eV, or 2% of their mean size. Between gases, such shifts were within about 5% of those of PySCF with all electrons, though each metal had only two or three gases. No larger cell was tried, and no second code has repeated a film. Against hydroxyls' measured O 1s shifts in eight crystalline hydroxides and oxyhydroxides, r²SCAN's were 14% (0.16 eV) off on average, mostly too small, which passes our bar of 25%. LAK's and HSE06's were 12% off. In amorphous InGaZnO₄, ZnGa₂O₄ and ZnAl₂O₄, seven separations of O 1s from a metal's line, less the same in that metal's own oxide, were 92% (0.23 eV) off in r²SCAN, which misses that bar, though the sources themselves scatter by 0.1 to 0.3 eV. The shifts of metal–metal bonds in GaSe and InSe had the right sign and were 33% too small, but are too few for a test. No shift at a vacancy or a hydride was checked. Sites with no such form, which can be most of them, give no value. Two sites that lead to one form count once, and a quantity is over those that have it in all its methods. The methods share their atoms, so they can agree on a difference that is only the sample's scatter."], "members": [{"member": "In:Ga:Zn = 2:1:0, cooled at 10 K/ps", "note": "Over 29 values, with a standard error of about 0.23. In 5, the form leaves a lasting rearrangement of the film. In 8, the form is shallow in r²SCAN, and may ionise in a larger cell. In 2, the form relaxes to another structure in HSE06.", "r²SCAN": 0.31}, {"member": "In:Ga:Zn = 2:1:1, cooled at 10 K/ps", "note": "Over 33 values, with a standard error of about 0.12. In 4, the form leaves a lasting rearrangement of the film. In 3, the form is shallow in r²SCAN, and may ionise in a larger cell. In 1, the form lies over another that a wider search found at its site.", "r²SCAN": 0.12}, {"member": "In:Ga:Zn = 4:2:3, cooled at 10 K/ps", "note": "Over 23 values, with a standard error of about 0.20. In 5, the form is shallow in r²SCAN, and may ionise in a larger cell. In 1, the form leaves a lasting rearrangement of the film.", "r²SCAN": -0.35}, {"member": "In:Ga:Zn = 2:1:2, cooled at 10 K/ps", "note": "Over 27 values, with a standard error of about 0.18. In 5, the form is shallow in r²SCAN, and may ionise in a larger cell. In 1, the form leaves a lasting rearrangement of the film.", "r²SCAN": -0.3}, {"member": "In:Ga:Zn = 2:1:3, cooled at 10 K/ps", "note": "Over 27 values, with a standard error of about 0.15. In 5, the form leaves a lasting rearrangement of the film. In 7, the form is shallow in r²SCAN, and may ionise in a larger cell.", "r²SCAN": 0.37}]}, {"quantity": "the mean over a film of the Zn 2p shift of a metal with a share of the trapped electrons at charge 0, with the hole, in eV", "methods_and_checks": ["Plane-wave PAW DFT in VASP 6.6.1, with the potentials In_d, Ga_d_GW, Zn, O and H, at 450 eV, in a periodic amorphous cell of about 72 metal atoms, made self-consistent at the one k-point (¼, ¼, ¼). Each run begins with a rough one in PBEsol, which in a charged cell gives a BRMIX warning, as it starts from neutral atoms. Every run is a single point at a structure that r²SCAN relaxed in our DFT code, in a cell that a learned potential had quenched. A defect's structure is a minimum from a search about one site. It needn't be the lowest there, nor its charge the stable one. The cell has one defect for about 100 O, and a uniform background cancels any charge. Its O are matched to the perfect film's by the least movement, which also names any vacant site, and a distance from the defect is from the nearest of that site and its H. r²SCAN and LAK are meta-GGAs, and HSE06 is a screened hybrid. A shift is a core electron's binding energy, as XPS sees it, less its element's mean in the perfect cell. An initial-state shift has no hole, and is that of the depth of r²SCAN's 1s level, for the metals too. A shift with the hole comes from the cost in total energy of taking an electron from one atom's O 1s, In 3d, Ga 2p or Zn 2p shell and out of the cell, while the valence electrons relax, without spin, and the atoms and the other core electrons are held. That cost less the 1s level's depth is set against its mean over eight O, or two atoms of that metal, drawn at random from the perfect cell, and the difference is added to the initial-state shift. A defect's cell is aligned with the perfect one on the levels of the half of the atoms that lie furthest from the defect. The atoms described are any hydroxyl's O, the nearest metal to any H on metal and, where electrons are trapped, the nearby metal or pair of metals whose spheres gain most s electrons in r²SCAN. Beside an H, those must also match the metals that hold the electrons in our DFT code. If that leaves no O or no metal, the most changed one is added, which is that within 4 Å whose 1s level the defect moves most, up or down. In, Ga and Zn count as bonded to O within 2.65, 2.35 and 2.5 Å, and to H within 2.45, 2.2 and 2.25, and H to O within 1.3. An initial-state shift can have the wrong sign beside a defect: in our first 450 or so defects, r²SCAN's hole added 0.4 to 1.0 eV at a hydroxyl, and took 0.3 to 1.0 eV from a metal with trapped electrons, 0.2 ± 0.1 from a hydride's metal and 0.1 ± 0.2 from an O beside a vacancy. Beside a charged defect that was alone, with no free carriers, the shifts would be roughly 0.2 eV higher for each positive charge and lower for each negative one, which can be 100% of them, and that isn't added. The few drawn atoms leave the zero of the shifts with a hole unsure by about 0.04 eV, or 8% of a shift of 0.5 eV. In five defects' cells, a cutoff of 600 eV or four k-points moved r²SCAN's shifts by at most 0.01 eV, or 2% of their mean size. Between gases, such shifts were within about 5% of those of PySCF with all electrons, though each metal had only two or three gases. No larger cell was tried, and no second code has repeated a film. Against hydroxyls' measured O 1s shifts in eight crystalline hydroxides and oxyhydroxides, r²SCAN's were 14% (0.16 eV) off on average, mostly too small, which passes our bar of 25%. LAK's and HSE06's were 12% off. In amorphous InGaZnO₄, ZnGa₂O₄ and ZnAl₂O₄, seven separations of O 1s from a metal's line, less the same in that metal's own oxide, were 92% (0.23 eV) off in r²SCAN, which misses that bar, though the sources themselves scatter by 0.1 to 0.3 eV. The shifts of metal–metal bonds in GaSe and InSe had the right sign and were 33% too small, but are too few for a test. No shift at a vacancy or a hydride was checked. Sites with no such form, which can be most of them, give no value. Two sites that lead to one form count once, and a quantity is over those that have it in all its methods. The methods share their atoms, so they can agree on a difference that is only the sample's scatter."], "members": [{"member": "In:Ga:Zn = 2:1:1, cooled at 10 K/ps", "note": "Over 6 values, with a standard error of about 0.14. In 2, the form is shallow in r²SCAN, and may ionise in a larger cell. In 1, the form lies over another that a wider search found at its site.", "LAK": 0.09, "HSE06": 0.08}, {"member": "In:Ga:Zn = 2:1:2, cooled at 10 K/ps", "note": "Over 11 values, with a standard error of about 0.07. In 1, the form is shallow in r²SCAN, and may ionise in a larger cell. In 1, the form leaves a lasting rearrangement of the film.", "r²SCAN": 0.06, "LAK": 0.01, "HSE06": 0.01}, {"member": "In:Ga:Zn = 2:1:3, cooled at 10 K/ps", "note": "Over 7 values, with a standard error of about 0.09. In 1, the form is shallow in r²SCAN, and may ionise in a larger cell. In 2, the form leaves a lasting rearrangement of the film.", "LAK": 0.07, "HSE06": 0.09}]}, {"quantity": "the mean over a film of the Zn 2p shift of the most changed metal within 4 Å at charge +2, with the hole, in eV", "methods_and_checks": ["Plane-wave PAW DFT in VASP 6.6.1, with the potentials In_d, Ga_d_GW, Zn, O and H, at 450 eV, in a periodic amorphous cell of about 72 metal atoms, made self-consistent at the one k-point (¼, ¼, ¼). Each run begins with a rough one in PBEsol, which in a charged cell gives a BRMIX warning, as it starts from neutral atoms. Every run is a single point at a structure that r²SCAN relaxed in our DFT code, in a cell that a learned potential had quenched. A defect's structure is a minimum from a search about one site. It needn't be the lowest there, nor its charge the stable one. The cell has one defect for about 100 O, and a uniform background cancels any charge. Its O are matched to the perfect film's by the least movement, which also names any vacant site, and a distance from the defect is from the nearest of that site and its H. r²SCAN and LAK are meta-GGAs, and HSE06 is a screened hybrid. A shift is a core electron's binding energy, as XPS sees it, less its element's mean in the perfect cell. An initial-state shift has no hole, and is that of the depth of r²SCAN's 1s level, for the metals too. A shift with the hole comes from the cost in total energy of taking an electron from one atom's O 1s, In 3d, Ga 2p or Zn 2p shell and out of the cell, while the valence electrons relax, without spin, and the atoms and the other core electrons are held. That cost less the 1s level's depth is set against its mean over eight O, or two atoms of that metal, drawn at random from the perfect cell, and the difference is added to the initial-state shift. A defect's cell is aligned with the perfect one on the levels of the half of the atoms that lie furthest from the defect. The atoms described are any hydroxyl's O, the nearest metal to any H on metal and, where electrons are trapped, the nearby metal or pair of metals whose spheres gain most s electrons in r²SCAN. Beside an H, those must also match the metals that hold the electrons in our DFT code. If that leaves no O or no metal, the most changed one is added, which is that within 4 Å whose 1s level the defect moves most, up or down. In, Ga and Zn count as bonded to O within 2.65, 2.35 and 2.5 Å, and to H within 2.45, 2.2 and 2.25, and H to O within 1.3. An initial-state shift can have the wrong sign beside a defect: in our first 450 or so defects, r²SCAN's hole added 0.4 to 1.0 eV at a hydroxyl, and took 0.3 to 1.0 eV from a metal with trapped electrons, 0.2 ± 0.1 from a hydride's metal and 0.1 ± 0.2 from an O beside a vacancy. Beside a charged defect that was alone, with no free carriers, the shifts would be roughly 0.2 eV higher for each positive charge and lower for each negative one, which can be 100% of them, and that isn't added. The few drawn atoms leave the zero of the shifts with a hole unsure by about 0.04 eV, or 8% of a shift of 0.5 eV. In five defects' cells, a cutoff of 600 eV or four k-points moved r²SCAN's shifts by at most 0.01 eV, or 2% of their mean size. Between gases, such shifts were within about 5% of those of PySCF with all electrons, though each metal had only two or three gases. No larger cell was tried, and no second code has repeated a film. Against hydroxyls' measured O 1s shifts in eight crystalline hydroxides and oxyhydroxides, r²SCAN's were 14% (0.16 eV) off on average, mostly too small, which passes our bar of 25%. LAK's and HSE06's were 12% off. In amorphous InGaZnO₄, ZnGa₂O₄ and ZnAl₂O₄, seven separations of O 1s from a metal's line, less the same in that metal's own oxide, were 92% (0.23 eV) off in r²SCAN, which misses that bar, though the sources themselves scatter by 0.1 to 0.3 eV. The shifts of metal–metal bonds in GaSe and InSe had the right sign and were 33% too small, but are too few for a test. No shift at a vacancy or a hydride was checked. Sites with no such form, which can be most of them, give no value. Two sites that lead to one form count once, and a quantity is over those that have it in all its methods. The methods share their atoms, so they can agree on a difference that is only the sample's scatter."], "members": [{"member": "In:Ga:Zn = 2:1:1, cooled at 10 K/ps", "note": "Over 12 values, with a standard error of about 0.08. In 1, the form lies over another that a wider search found at its site. In 1, the form relaxes to another structure in HSE06. In 7, the form leaves a lasting rearrangement of the film.", "HSE06": 0.36}, {"member": "In:Ga:Zn = 4:2:3, cooled at 10 K/ps", "note": "Over 11 values, with a standard error of about 0.12. In 2, the form relaxes to another structure in HSE06. In 1, the form leaves a lasting rearrangement of the film.", "r²SCAN": 0.48, "HSE06": 0.5}, {"member": "In:Ga:Zn = 2:1:2, cooled at 10 K/ps", "note": "Over 12 values, with a standard error of about 0.16. In 5, the form leaves a lasting rearrangement of the film. In 1, the form lies over another that a wider search found at its site.", "r²SCAN": 0.31, "LAK": 0.29}, {"member": "In:Ga:Zn = 2:1:3, cooled at 10 K/ps", "note": "Over 17 values, with a standard error of about 0.11. In 8, the form leaves a lasting rearrangement of the film. In 5, the form lies over another that a wider search found at its site.", "r²SCAN": 0.39, "LAK": 0.4}]}]}